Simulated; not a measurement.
{"formula": "La2Rh3IrSn4", "space_group": "P-4m2", "property": "electric field gradients and quadrupole couplings", "method": {"name": "r²SCAN", "program": "dft", "known_error": "These runs use's own PAW data, which differ from the ground state's."}, "notes": ["The gradients are for atoms at rest. Vzz is the tensor's principal value of largest size. A coupling is the size of eQVzz/h, for the isotope's tabulated quadrupole moment Q (Stone, IAEA, INDC(NDS)-0833, 2021). A site's number counts its element's sites in the structure's order.", "Spin–orbit coupling is left out, which can move the gradients at and beside Ir and Sn. In our tests it moved some heavy elements' by next to nothing, and Bi's in Bi₂Se₃ by over half."], "caution": "Some of these results are doubtful; see the notes after them.", "values": {"sites": {"La": {"Vzz_1e21_V_per_m2": 4.08, "asymmetry": 0.28, "isotope": "139La", "quadrupole_coupling_size_MHz": 20.3, "highest_NQR_line_MHz": 4.32}, "Rh1": {"Vzz_1e21_V_per_m2": -1.06, "asymmetry": 0.0}, "Rh2": {"Vzz_1e21_V_per_m2": -1.78, "asymmetry": 0.14}, "Ir": {"Vzz_1e21_V_per_m2": 0.71, "asymmetry": 0.0, "Vzz_axis": "along c", "isotope": "191Ir", "quadrupole_coupling_size_MHz": 14.1, "highest_NQR_line_MHz": 7.03}, "Sn1": {"Vzz_1e21_V_per_m2": -9.9, "asymmetry": 0.0}, "Sn2": {"Vzz_1e21_V_per_m2": -9.68, "asymmetry": 0.0}, "Sn3": {"Vzz_1e21_V_per_m2": -7.19, "asymmetry": 0.51}}}, "structure": {"cell": {"a": 4.505, "c": 10.752}, "sites": [["La", "2g", 0, 0.5, 0.2475], ["Rh", "1a", 0, 0, 0], ["Rh", "2g", 0, 0.5, 0.6306], ["Ir", "1b", 0.5, 0.5, 0], ["Sn", "1c", 0.5, 0.5, 0.5], ["Sn", "1d", 0, 0, 0.5], ["Sn", "2g", 0, 0.5, 0.8711]], "relaxed_in": "r²SCAN", "starting_structure": "a calculated one from the Alexandria database"}, "ground_state": {"method": "r²SCAN", "program": "dft", "energy_above_hull_meV_per_atom": 11, "magnetic_order": "none"}, "notes_on_the_results": {"notes": ["At Ir, a coarser mesh of k-points changes the gradient by 21%.", "By Löwdin's projections in the DFT code, Ir's d orbitals hold 8.17 electrons, and dxy + dx²−y² − (dxz + dyz)/2 − dz² is −0.14, with z along the axis of Vzz. These counts move charge from anions to cations, so they compare only between sites with like neighbours, and to about 0.03 electron. A positive imbalance makes Vzz more positive, but uneven p orbitals, which aren't counted, often outweigh it.", "The gradient at Ir is less sure than the known error says.", "At La, Rh1, Rh2, Sn1, Sn2 and Sn3, a coarser mesh of k-points may change the gradient by up to a quarter, or by 0.04 × 10²¹ V/m² where it is small."]}, "run_times": {"this_property": ["r²SCAN single point with electric field gradients (10 atoms, 1,800 k-points): 3.1 min on 4 vCPUs (Intel Xeon).", "r²SCAN single point with electric field gradients on a coarser k-mesh as a check (10 atoms, 800 k-points): 56 s on 4 vCPUs (Intel Xeon).", "r²SCAN single point (10 atoms, 384 k-points): 33 s on 4 vCPUs (AMD EPYC).", "Together these used 18 vCPU-minutes."]}}